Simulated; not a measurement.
{"formula": "NaCeS2", "space_group": "R-3m", "property": "band gap", "method": {"name": "HSE06, without phonons or spin–orbit coupling", "program": "dft", "known_error": "We have no test on such magnets, and in our tests on 44 magnetic insulators of 3d metals HSE06 missed the measured gap by 0.7 eV on average."}, "notes": ["The least direct gap is taken within one spin.", "HSE06's band edges were sought on its k-mesh, at points where the ground state's bands lie at or near their edges, and where its own levels pointed to a narrower gap. So a place that symmetry doesn't fix is usually taken from those bands, and is only rough.", "Coordinates of k are in the reciprocal axes of the conventional cell.", "The remaining notes are on the crystal's structure and ground state.", "r²SCAN leaves the 4f electron of trivalent Ce at the Fermi level, which can make an insulator a metal. A partly filled 4f shell has several states in r²SCAN, and a calculation can end in one that is up to 0.1 eV per atom above the lowest.", "r²SCAN can choose the wrong magnetic order, or give one to a crystal that really has none."], "caution": "The crystal's structure or ground state is in some doubt; see the notes after the results.", "values": {"band_gap_eV": 2.91, "gap_type": "indirect, but nearly direct", "valence_top_at": "near k = (0.33, 0.32, 0.11)", "conduction_bottom_at": "zone-boundary point k = (0, 0.5, 1)", "least_direct_gap_eV": 2.93, "least_direct_gap_at": "zone-boundary point k = (0, 0.5, 1)"}, "structure": {"cell": {"a": 4.17, "c": 19.843}, "sites": [["Na", "3a", 0, 0, 0], ["Ce", "3b", 0, 0, 0.5], ["S", "6c", 0, 0, 0.245]], "relaxed_in": "r²SCAN", "starting_structure": "a calculated one from the Materials Project"}, "ground_state": {"method": "r²SCAN", "program": "dft", "energy_above_hull_meV_per_atom": 0, "band_gap_eV": 0.84, "magnetic_order": "ferromagnetic", "kind_of_order_is_decided_in_this_method": false}, "notes_on_the_results": {"notes": ["Both edges belong to the majority spin.", "The remaining notes are on the crystal's structure and ground state.", "Learned potentials relaxed some other structures of this formula and put them higher, and DFT didn't calculate them, so one may still be lower.", "The magnetic order is undecided, since the lowest states are too close to rank with confidence.", "The gap depends on the order: in r²SCAN and on the same k-points, another state, with opposed spins and no net moment, has a gap that is 0.06 eV wider."]}, "run_times": {"this_property": ["HSE06 single point with band energies (4 atoms, 108 k-points, bands at 3 k-points, spin-polarised): 45 s on 16 vCPUs (Intel Xeon)."]}}